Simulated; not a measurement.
{"formula": "Sr2HfO4", "space_group": "I4/mmm", "property": "point defect", "of": {"defect": "interstitial H"}, "method": {"name": "r²SCAN supercell at one k-point, searched from several starting structures in PBEsol, corrected for its size, and set against HSE06's band edges", "program": "VASP 6.6.1, with our DFT code for the band edges and the permittivity, and pydefect 0.10.1 for the correction", "known_error": "Hydrogen's levels were 0.07 eV from measured ones on average in eight semiconductors, though in wide gaps it came out deep where a shallow state is also seen; formation energies were 0.5 eV off for Schottky and Frenkel pairs, nearly all in halides, and a like calculation of neutral oxygen vacancies was 0.8 eV off."}, "notes": ["Charges from +1 to −1 were calculated, in a supercell of 63 atoms whose images lie 10.8 Å apart. There, at one mean-value k-point, away from Γ, VASP relaxed twelve defect structures with PBEsol, and then, with r²SCAN, the best at each charge that the defect held. A relaxation stops, often at its first step in the second functional, once it is predicted to gain under 4 meV more in the first or 8 meV in the second, and that gain is counted. One that runs out of steps may have up to 50 meV left. The size correction (after Kumagai and Oba) uses a static permittivity of 16 to 92 by axis.", "Only its likeliest places were calculated, so a lower one may have been missed. Only the nearest neighbours are listed, so longer bonds may be left out. HSE06 often makes so wide a gap too narrow, by a few tenths of an eV or, in the widest, by over 2 eV, so levels may lie further from one edge or both than is given, and one just inside the true gap may be missed. The edges' error also passes into the formation energies of charged states, and of those with a shallow or localised carrier.", "The remaining notes are on the crystal's structure and ground state.", "The gap in r²SCAN is typically 20 to 30% too narrow, by our tests."], "caution": "Some of these results are doubtful; see the notes after them.", "structure": {"cell": {"a": 4.09, "c": 12.745}, "sites": [["Sr", "4e", 0, 0, 0.3526], ["Hf", "2a", 0, 0, 0], ["O", "4c", 0, 0.5, 0], ["O", "4e", 0, 0, 0.1643]], "relaxed_in": "r²SCAN", "starting_structure": "a calculated one from the Materials Project"}, "values": {"host_band_gap_eV": 5.27, "stable_charges": [1, -1], "transition_levels": [{"charges": "+1/-1", "above_valence_band_eV": 3.18, "below_conduction_band_eV": 2.08}], "formation_energy_with_fermi_level_at_valence_band_top_eV": {"+1": -1.87, "-1": 4.5}, "formation_energy_with_fermi_level_in_mid_gap_eV": 0.77, "growth_for_these_energies": {"favours_the_defect": "most", "chemical_potentials_from_elements_at_0_K_eV": {"H": -0.71}, "in_equilibrium_with": ["H₂ gas at 1000 K and 1 bar"]}}, "ground_state": {"method": "r²SCAN", "program": "our DFT code", "energy_above_hull_meV_per_atom": 25, "magnetic_order": "none"}, "notes_on_the_results": {"notes": ["The perfect crystal gains by a distortion that a defect or a carrier set off in another calculation, so it is probably unstable at 0 K, and these numbers are for the undistorted form.", "Aligned by the mean electrostatic potential, HSE06's valence-band top lies 0.69 eV below r²SCAN's, and its conduction-band bottom 0.33 eV above r²SCAN's, whose gap is 4.25 eV with the supercell's settings. These values leave out spin–orbit coupling, which hardly changes the ground state's gap. Unless it is said below, a deep level stays put while those edges move, so its depth changes by that edge's shift.", "The level (+1/−1) takes more than one electron at once (negative U), and there the charge 0 lies 0.92 eV higher with its electron self-trapped (and its self-interaction taken out).", "At a charge of +1, it has 1 O at 0.98 Å. At a charge of −1, it has 4 Sr at 2.38 to 2.43 Å and 5 O at 2.76 to 2.84 Å.", "These further numbers aren't settled. The distortion that traps the electron costs 2.96 eV, so that its light would peak at 1.15 eV.", "With the Fermi level at the valence-band top, the formation energy is 2.24 eV at a charge of 0. By these runs that charge is never stable.", "H₂ is taken as no richer than at 1000 K and 1 bar, and all else is at 0 K. Steam and hydrogen's other gaseous compounds are counted only as solids at 0 K, so in a crystal that hydrogen reduces easily the true formation energy is higher. With the Fermi level less than 1.87 eV above the valence-band top, or less than 0.77 eV below the conduction-band bottom, its energy is below zero, so it would form until it had pushed the Fermi level back.", "The remaining notes are on the crystal's structure and ground state.", "Another structure of this formula, one from the Materials Project in space group P4_2/ncm, lies 13 meV per atom below the crystal."]}, "run_times": {"this_property": ["Our DFT code, r²SCAN single point (7 atoms, 100 k-points): 8 s on 4 vCPUs (AMD EPYC).", "Our DFT code, HSE06 single point with band energies (7 atoms, 75 k-points, bands at 3 k-points): 24 s on 16 vCPUs (AMD EPYC).", "Our DFT code, r²SCAN single point with band energies (7 atoms, 243 k-points, bands at 4 k-points): 8 s on 4 vCPUs (AMD EPYC).", "Our DFT code, r²SCAN DFPT Γ-point phonons, permittivity and Born charges with their ground state (7 atoms, 100 k-points, further k-points of its own for the field's response): 38 s on 4 vCPUs (AMD EPYC).", "pydefect, finite-size charge corrections, 18 runs: 2 to 4 s each on 4 vCPUs (AMD EPYC), summing to 48 s.", "Its runs, timed or not, include those on the perfect crystal, and any on an element, but not those behind its hull of competing phases."]}}